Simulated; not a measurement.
{"formula": "SnS2", "space_group": "P-3m1", "property": "doping limits", "method": {"name": "r²SCAN+rVV10 supercells of the charged native defects, at one k-point, corrected for their size, and set against HSE06's band edges", "program": "VASP 6.6.1, with our DFT code for the band edges and the permittivity, and pydefect 0.10.1 for the correction", "known_error": "Where two crystals' limits differed by 0.75 eV or more, the one with the lower value had reached the higher measured carrier density in 26 of 26 p-type pairs, mostly against three oxides, and 36 of 47 n-type ones, and in wide gaps the limits can be too hopeful by 0.7 eV or more."}, "notes": ["The limits are from vacancies of Sn and S; interstitial Sn and S; the antisites S on Sn and Sn on S. Net charges are in brackets, with any spin. With its electrons paired, each is taken at its usual charges. Unpaired electrons are tried where one of those states has a level for them. A listed state needn't be the defect's stable one anywhere in the gap, and at a high charge may include carriers that the host traps beside it. The supercell has 54 atoms, and its images lie 11.0 Å apart. There, at one mean-value k-point, away from Γ, VASP relaxed 24 defect structures with PBEsol, and then, with r²SCAN+rVV10, each defect's best at each charge that it held. A relaxation stops, often at its first step in the second functional, once it is predicted to gain under 4 meV more in the first or 8 meV in the second, and that gain is counted. One that runs out of steps may have up to 50 meV left. The size correction (after Kumagai and Oba) uses a static permittivity of 5.6 to 17.0 by axis.", "A limit is the Fermi level at which the first of these native defects costs nothing, and says nothing of whether a dopant dissolves or is shallow.", "The remaining notes are on the crystal's structure and ground state.", "The gap in r²SCAN+rVV10 is typically 20 to 30% too narrow, by our tests."], "structure": {"cell": {"a": 3.661, "c": 5.965}, "sites": [["Sn", "1a", 0, 0, 0], ["S", "2d", "1/3", "2/3", 0.2455]], "relaxed_in": "r²SCAN+rVV10", "starting_structure": "a measured one from the Crystallography Open Database"}, "values": {"host_band_gap_eV": 2.32, "p_type_limit_above_valence_band_eV": 0.78, "n_type_limit_below_conduction_band_eV": -0.83, "growth_for_these_limits": "the best for each doping"}, "ground_state": {"method": "r²SCAN+rVV10", "program": "our DFT code", "energy_above_hull_meV_per_atom": 0, "magnetic_order": "none"}, "notes_on_the_results": {"notes": ["Aligned by the mean electrostatic potential, HSE06's valence-band top lies 0.39 eV below r²SCAN+rVV10's, and its conduction-band bottom 0.19 eV above r²SCAN+rVV10's, whose gap is 1.74 eV with the supercell's settings. These values leave out spin–orbit coupling, which hardly changes the ground state's gap. The chemical potentials are bounded by the crystal's competing phases, calculated in our DFT code with r²SCAN+rVV10 at 0 K. Any lower form of its own formula is ignored.", "p-type limit: 0.78 eV, counted from the valence-band top into the gap. With the Fermi level there, interstitial Sn (4+) costs nothing. This is in the growth that favours p-type doping most, with chemical potentials, counted from the elements at 0 K, of −1.56 eV for Sn and 0.00 eV for S, in equilibrium with elemental S.", "In that growth, with the Fermi level at the valence-band top, the formation energies, in the order in which the donors would pin it, are −3.13 eV for interstitial Sn (4+), −2.10 eV for interstitial Sn (3+, spin 1/2), −1.02 eV for interstitial Sn (2+), −0.51 eV for the S vacancy (2+) and 0.74 eV for the S vacancy (+, spin 1/2). Interstitial Sn (4+) has 6 S at 2.57 Å.", "n-type limit: −0.83 eV, counted from the conduction-band bottom into the gap, and so inside the band. Only with the Fermi level there would the S vacancy (2−) and the Sn vacancy (4−) cost nothing. This is in the growth that favours n-type doping most, with chemical potentials, counted from the elements at 0 K, of −0.70 eV for Sn and −0.43 eV for S.", "In that growth, with the Fermi level at the conduction-band bottom, the formation energies, in the order in which the acceptors would pin it, are 1.67 eV for the S vacancy (2−), 3.33 eV for the Sn vacancy (4−), 3.26 eV for the Sn vacancy (3−, spin 1/2), 2.48 eV for Sn on S (2−), 2.84 eV for interstitial S (2−), 1.62 eV for the S vacancy (−, spin 1/2) and 2.52 eV for Sn on S (−, spin 1/2). Where a defect costs more at a greater charge, by these energies it never takes that charge with the Fermi level in the gap. Around the S vacancy (2−), its 3 nearest Sn (at first 2.57 Å away) move by up to 0.4 Å outwards and 0.4 Å inwards.", "S on Sn (2+) and S on Sn (+) are left out, since each doesn't hold that charge here, and takes electrons from the valence band or from distant atoms. Interstitial S (−) is left out, since it doesn't hold that charge here, and gives electrons to the conduction band or to distant atoms. Whether a defect holds a charge was tested only in PBEsol or r²SCAN, so a state that is left out might be held with the Fermi level between r²SCAN's band edge and HSE06's. The n-type limit lies beyond r²SCAN's own band edge, so such a state could pin the Fermi level sooner. A hole or an electron in a wide orbital that is made of a band's own states is taken to move with that band's edge from r²SCAN to HSE06. The formation energies above include that change, which is 0.38 eV for interstitial S (2−). Far inside a band, a charge state that wasn't calculated can form first. So may one that the defect doesn't hold at the band's edge. Such a limit can therefore be too hopeful, by up to about 1 eV."]}, "run_times": {"this_property": ["Our DFT code, r²SCAN single point, 2 runs (3 atoms): 3 s (196 k-points) and 4 s (700 k-points) on 4 vCPUs.", "Our DFT code, r²SCAN single point with band energies, 4 runs (3 atoms): from 3 s (196 k-points, bands at 32 k-points) to 7 s (288 k-points, bands at 4 k-points) on 4 vCPUs, summing to 18 s.", "Our DFT code, HSE06 single point with band energies (3 atoms, 196 k-points, bands at 3 k-points): 13 s on 16 vCPUs (AMD EPYC).", "Our DFT code, r²SCAN DFPT Γ-point phonons, permittivity and Born charges with their ground state (3 atoms, 243 k-points, further k-points of its own for the field's response): 20 s on 4 vCPUs (AMD EPYC).", "pydefect, finite-size charge corrections, 36 runs: 2 to 3 s each on 4 vCPUs, summing to 83 s.", "Its runs, timed or not, include those on the perfect crystal, and any on an element, but not those behind its hull of competing phases."]}}